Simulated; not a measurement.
{"formula": "RbNa2PuBr6", "space_group": "R3", "property": "band gap", "method": {"name": "HSE06, without phonons or spin–orbit coupling", "program": "dft", "known_error": "We have no test on such magnets, and in our tests on four magnetic dioxides of actinides HSE06 missed the measured gap by 0.3 eV on average."}, "notes": ["The least direct gap is taken within one spin.", "Spin–orbit coupling, which is left out, splits a partly filled f shell, and may change this gap markedly.", "Coordinates of k are in the reciprocal axes of the conventional cell.", "The remaining notes are on the crystal's structure and ground state.", "A partly filled 5f shell has several states in r²SCAN, and a calculation can end in one that is up to 0.1 eV per atom above the lowest, with another gap and another ranking of the magnetic orders.", "r²SCAN puts the filled 5f levels of plutonium too high and the empty ones too low, so the real gap may be much wider than r²SCAN's, as it was by 1.5 to 2 eV in our tests of three dioxides.", "r²SCAN+rVV10 can choose the wrong magnetic order, or give one to a crystal that really has none."], "caution": "The crystal's structure or ground state is in some doubt; see the notes after the results.", "values": {"band_gap_eV": 3.52, "gap_type": "indirect", "valence_top_at": "Γ", "conduction_bottom_at": "zone-boundary point k = (0, 0.5, 1)", "least_direct_gap_eV": 3.56, "least_direct_gap_at": "Γ", "band_gap_with_spin_orbit_eV": null}, "structure": {"cell": {"a": 7.537, "c": 20.496}, "sites": [["Rb", "3a", 0, 0, 0], ["Na", "3a", 0, 0, 0.2027], ["Na", "3a", 0, 0, 0.7197], ["Pu", "3a", 0, 0, 0.5265], ["Br", "9b", 0.0053, 0.3316, 0.1219], ["Br", "9b", 0.0904, 0.7444, 0.285]], "relaxed_in": "r²SCAN+rVV10", "starting_structure": "a calculated one from the Alexandria database"}, "ground_state": {"method": "r²SCAN+rVV10", "program": "dft", "energy_above_hull_meV_per_atom": 47, "band_gap_eV": 1.1, "band_gap_with_spin_orbit_eV": 0.95, "magnetic_order": "ferromagnetic", "kind_of_order_is_decided_in_this_method": false}, "notes_on_the_results": {"notes": ["Both edges belong to the majority spin.", "HSE06 with spin–orbit coupling isn't set up here for magnets. The change that the coupling makes in r²SCAN+rVV10 would leave a gap of 3.37 eV, but what it does to this partly filled shell there needn't hold in HSE06.", "The remaining notes are on the crystal's structure and ground state.", "The ground state's moments on plutonium are the spins alone, without the orbital moments that spin–orbit coupling brings. The real moments on plutonium, and their order, may be quite different, or they may vanish.", "The magnetic order is undecided, since the lowest states are too close to rank with confidence.", "A distortion to a lower symmetry strains the crystal by up to 0.2% and shifts atoms by up to 0.04 Å, which is averaged out in the structure that is given."]}, "run_times": {"this_property": ["HSE06 single point with band energies, 2 runs (10 atoms, 3×3×3 k-mesh, bands at 8 k-points, spin-polarised): 5.4 to 6.0 min each on 16 vCPUs (AMD EPYC).", "PBEsol+U single point, 2 runs (10 atoms, 8 k-points, spin-polarised): 7 to 24 s each on 4 vCPUs (AMD EPYC).", "PBEsol+U search for the lowest filling of the orbitals (10 atoms, 8 k-points, spin-polarised, light settings): 32 s on 4 vCPUs (AMD EPYC).", "Together these used 3.1 vCPU-hours."]}}